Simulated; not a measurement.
{"formula": "Rb2Tl3PuO6", "space_group": "C2/m", "property": "electric field gradients and quadrupole couplings", "method": {"name": "r²SCAN+U (U = 1 eV on Pu)", "program": "dft", "known_error": "In our tests on 74 crystals, none a known magnet or with a U, 83 quadrupole couplings lay typically 10% from the measured ones, but small ones can be far off, and in four salts with nearly degenerate d orbitals Fe's Mössbauer splittings were mostly 1.6 to 3 times too large."}, "notes": ["The gradients are for atoms at rest. Vzz is the tensor's principal value of largest size. A coupling is the size of eQVzz/h, for the isotope's tabulated quadrupole moment Q (Stone, IAEA, INDC(NDS)-0833, 2021). A site's number counts its element's sites in the structure's order.", "Spin–orbit coupling is left out, which can move the gradients at and beside Tl and Pu. In our tests it moved some heavy elements' by next to nothing, and Bi's in Bi₂Se₃ by over half.", "We haven't compared a gradient at Tl1 and Tl2 with measurement, so the known error doesn't cover it.", "The gradients are those of the magnetic state, whose order, uneven filling of the orbitals or slight distortion can give a site a gradient or an asymmetry that the structure's symmetry forbids. Where it makes a site's atoms differ, the largest is given. An NQR line leaves out the hyperfine field of that order, which would split it.", "The remaining notes are on the crystal's structure and ground state.", "With spin–orbit coupling a gap in r²SCAN+U is usually too narrow, so it needn't be nearer the real one than the gap without.", "r²SCAN+U can choose the wrong magnetic order, or give one to a crystal that really has none."], "caution": "Some of these results are doubtful; see the notes after them.", "structure": {"cell": {"a": 6.752, "b": 12.044, "c": 6.355, "beta": 108.85}, "sites": [["Rb", "4g", 0, 0.1716, 0], ["Tl", "2c", 0, 0, 0.5], ["Tl", "4h", 0, 0.3516, 0.5], ["Pu", "2b", 0, 0.5, 0], ["O", "4i", 0.3278, 0, 0.2387], ["O", "8j", 0.1839, 0.3864, 0.1757]], "relaxed_in": "r²SCAN+U (U = 1 eV on Pu)", "starting_structure": "a calculated one from the Alexandria database"}, "values": {"sites": {"Rb": {"Vzz_1e21_V_per_m2": 5.52, "asymmetry": 0.37, "Vzz_axis": "at 77° to its shortest bond (to O)", "isotope": "87Rb", "quadrupole_coupling_size_MHz": 17.8, "highest_NQR_line_MHz": 9.12}, "Tl1": {"Vzz_1e21_V_per_m2": -13.8, "asymmetry": 0.8}, "Tl2": {"Vzz_1e21_V_per_m2": -21.3, "asymmetry": 0.9}, "Pu": {"Vzz_1e21_V_per_m2": null}, "O1": {"Vzz_1e21_V_per_m2": 2.74, "asymmetry": 0.66, "isotope": "17O", "quadrupole_coupling_size_MHz": 1.7, "highest_NQR_line_MHz": 0.475}, "O2": {"Vzz_1e21_V_per_m2": 4.8, "asymmetry": 0.42, "isotope": "17O", "quadrupole_coupling_size_MHz": 2.97, "highest_NQR_line_MHz": 0.863}}}, "ground_state": {"method": "r²SCAN+U", "program": "dft", "energy_above_hull_meV_per_atom": 49, "magnetic_order": "antiferromagnetic", "kind_of_order_is_decided_in_this_method": false}, "notes_on_the_results": {"notes": ["In 10²¹ V/m², Vzz comes out as −39.1 (asymmetry 0.08) at Pu. That isn't given as a value, since the f shell may be partly filled, and this calculation can't be relied on for which of its orbitals are filled.", "Where the asymmetry is near 1, Vzz's sign and axis say little.", "The remaining notes are on the crystal's structure and ground state.", "The ground state's moments on plutonium are the spins alone, without the orbital moments that spin–orbit coupling brings. The real moments on plutonium, and their order, may be quite different, or they may vanish.", "The magnetic order is undecided, since the lowest states are too close to rank with confidence.", "The gap depends on the order: in r²SCAN+U and on the same k-points, another state, with a net moment of 1.0 μB per formula unit, has a gap that is 0.08 eV narrower.", "The electrons with a U may settle in several states, and this is the lowest that a search found in this cell."]}, "run_times": {"this_property": ["r²SCAN+U single point with electric field gradients (24 atoms, 96 k-points, spin-polarised): 50 s on 16 vCPUs (Intel Xeon)."]}}